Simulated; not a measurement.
{"formula": "In5Sn2", "space_group": "C2/m", "property": "orbital make-up of the electronic states", "method": {"name": "r²SCAN, with Löwdin's projections of the states", "program": "our DFT code", "known_error": "In our tests on 61 crystals, our DFT code and VASP agreed within 0.05 eV on a centre and 1 point on a share nine times in ten, but another choice of orbitals often changes a share by 10 to 60% of itself, and typically moves a centre by 0.1 eV, or by 0.3 for an early metal's d and 0.7 for a metal's p."}, "notes": ["Our DFT code projects the states on free atoms' orbitals, made orthogonal by Löwdin's method, and our own script averages over energy, so counts and shares are approximate.", "A shell's centre is the mean energy of the middle 80% of its filled states, over all its element's atoms, and its marks are the means around their 10% and 90% points. Its count includes its share of the bonds, so a formally empty shell has one too.", "Energies are from the Fermi level, and states are counted down to −17 eV. A shell may have gaps between its marks, so its centre is a mean and needn't be a level. Weight in a distant band can pull a mark far out, and the centre too.", "Densities of states are of both spins, and are converged to about 5%, except beside narrow peaks and in dips. Those at the Fermi level are averaged over about 0.1 eV, so beside a steep edge they take in its tail.", "The rest of the states lies in shells that aren't named, such as most elements' outer s, or in no orbital, as between the atoms.", "These states are calculated without spin–orbit coupling, which would split In 5p and Sn 5p.", "The remaining notes are on the crystal's structure and ground state.", "r²SCAN puts grey tin, the reference for Sn, about 0.1 eV per atom too far below white tin, the metal (against the real difference in Mehl et al., arXiv:2010.07168). So a metal's formation energy can be about 0.1 eV too high for each Sn atom, as our fit to measured intermetallics also finds, with a wide scatter. That changes its energy above the hull only where elemental Sn is a competing phase."], "values": {"filled_shells": {"In 5s": {"electrons_per_atom": 1.3, "centre_eV": -4.59, "lower_mark_eV": -8.4, "upper_mark_eV": -1.1}, "In 5p": {"electrons_per_atom": 1.7, "centre_eV": -3.73, "lower_mark_eV": -8.5, "upper_mark_eV": -0.6}, "Sn 5s": {"electrons_per_atom": 1.6, "centre_eV": -6.56, "lower_mark_eV": -9.5, "upper_mark_eV": -2.0}, "Sn 5p": {"electrons_per_atom": 2.3, "centre_eV": -3.01, "lower_mark_eV": -7.2, "upper_mark_eV": -0.6}}, "states_at_the_fermi_level_per_eV_per_atom": 0.4, "mean_states_per_eV_per_atom_in_ranges_from_the_fermi_level": {"−1.5 to 0 eV": 0.46, "−0.3 to 0 eV": 0.43, "0 to 0.3 eV": 0.45, "0 to 1.5 eV": 0.49}, "shares_at_the_fermi_level_percent": {"In 5p": 46, "Sn 5p": 27, "In 5s": 19, "Sn 5s": 5, "the rest": 3}, "states_at_the_fermi_level_per_eV_per_atom_of_its_element": {"In 5s": 0.11, "In 5p": 0.26, "Sn 5s": 0.072, "Sn 5p": 0.38}}, "structure": {"cell": {"a": 10.038, "b": 4.446, "c": 8.703, "beta": 103.81}, "sites": [["In", "2a", 0, 0, 0], ["In", "4i", 0.1459, 0, 0.4187], ["In", "4i", 0.2848, 0, 0.8628], ["Sn", "4i", 0.4307, 0, 0.2993]], "relaxed_in": "r²SCAN", "starting_structure": "a calculated one from the Alexandria database"}, "ground_state": {"method": "r²SCAN", "program": "our DFT code", "energy_above_hull_meV_per_atom": 77, "magnetic_order": "none"}, "notes_on_the_results": {"notes": ["Within 1.5 eV of the Fermi level the density of states, per eV and atom and averaged over about 0.1 eV, is highest (0.52) at +0.90 eV. Within 1.5 eV of the Fermi level it is lowest (0.40) at the Fermi level."]}, "run_times": {"this_property": ["Our DFT code, r²SCAN single point with density of states (7 atoms, 405 k-points, 2,048-point k-mesh for the density of states): 28 s on 16 vCPUs (AMD EPYC)."]}}